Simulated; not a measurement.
{"series": "Exchange of hydroxide, oxide or water for C₆H₆O₂, to give M(III) with 1 × catecholate, at a net charge of −1", "what_changes": "the element M", "about": "These values are gathered from the members' own records, and the series may have further members that aren't given here. A pair of members is compared in the methods that have both. The methods disagree on it if two put it in opposite orders, each by more than any stated margin, and it's otherwise too close to tell if one is within that margin. Signs are counted likewise. A percentage is null where the mean size is within the margin. Agreement between methods doesn't show that they're right.", "quantities": [{"quantity": "log₁₀ K of exchange, with 12 outer waters", "methods_and_checks": ["Single points in def2-TZVPD and SMD water, with any CCSD(T) in a local approximation (DLPNO) and near its basis limit, on B3LYP-D4's structures and vibrations of the lowest forms that a learned potential proposed, at 25 °C. Any CCSD(T) has ωB97M-V's outer waters. All methods share their arrangements, which scatter by about 6 kJ/mol a solute, so small differences between members may be chance. We found too few measured constants of this sort to check it. As a rough guide, this is the check of our binding constants. Against 553 binding constants that were measured, or follow from measured constants, ωB97M-V's values with 12 outer waters were 2.5 powers of ten off on average (50% of their mean size), with a mean error of +1.8."], "members": [{"member": "B", "note": "[B(OH)₄]⁻ + C₆H₆O₂ ⇌ [B(C₆H₄O₂)(OH)₂]⁻ + 2 H₂O.", "ωB97M-V": 4.4, "PBE0-D3(BJ)": 5.9, "r²SCAN-D4": 4.6, "CCSD(T)": 5.2}, {"member": "Sb", "note": "[Sb(OH)₄]⁻ + C₆H₆O₂ ⇌ [Sb(C₆H₄O₂)(OH)₂]⁻ + 2 H₂O.", "ωB97M-V": 8.8, "PBE0-D3(BJ)": 9.9, "r²SCAN-D4": 8.9, "CCSD(T)": 10.0}], "agreement": {"margin": 0.5, "all methods": {"on_each_member's_sign": {"agree": 2, "disagree": 0}, "on_each_pair's_order": {"agree": 1, "disagree": 0}}, "PBE0-D3(BJ) against ωB97M-V": {"on_each_member's_sign": {"agree": 2, "disagree": 0}, "on_each_pair's_order": {"agree": 1, "disagree": 0}, "mean_difference": 1.3, "mean_absolute_difference_as_percent_of_the_mean_size": 19.7, "mean_absolute_difference_in_changes_between_members_as_percent_of_their_mean_size": 9.1}, "r²SCAN-D4 against ωB97M-V": {"on_each_member's_sign": {"agree": 2, "disagree": 0}, "on_each_pair's_order": {"agree": 1, "disagree": 0}, "mean_difference": 0.15, "mean_absolute_difference_as_percent_of_the_mean_size": 2.3, "mean_absolute_difference_in_changes_between_members_as_percent_of_their_mean_size": 2.3}, "CCSD(T) against ωB97M-V": {"on_each_member's_sign": {"agree": 2, "disagree": 0}, "on_each_pair's_order": {"agree": 1, "disagree": 0}, "mean_difference": 1.0, "mean_absolute_difference_as_percent_of_the_mean_size": 15.2, "mean_absolute_difference_in_changes_between_members_as_percent_of_their_mean_size": 9.1}}}, {"quantity": "log₁₀ K of exchange, with no outer waters", "methods_and_checks": ["Single points in def2-TZVPD and SMD water, with any CCSD(T) in a local approximation (DLPNO) and near its basis limit, on B3LYP-D4's structures and vibrations of the lowest forms that a learned potential proposed, at 25 °C. Each species' form was chosen by ωB97M-V, allowing for outer waters, and so needn't be its lowest without them, or in another method. We found too few measured constants of this sort to check it. As a rough guide, this is the check of our binding constants. Against 553 binding constants that were measured, or follow from measured constants, ωB97M-V's values with no outer waters were 9.3 powers of ten off on average (185% of their mean size), with a mean error of +9.3."], "members": [{"member": "B", "note": "[B(OH)₄]⁻ + C₆H₆O₂ ⇌ [B(C₆H₄O₂)(OH)₂]⁻ + 2 H₂O.", "ωB97M-V": 6.9, "PBE0-D3(BJ)": 7.3, "r²SCAN-D4": 7.1, "LC-ωPBE-D3(BJ)": 7.5, "CCSD(T)": 7.8}, {"member": "Sb", "note": "[Sb(OH)₄]⁻ + C₆H₆O₂ ⇌ [Sb(C₆H₄O₂)(OH)₂]⁻ + 2 H₂O.", "ωB97M-V": 9.6, "PBE0-D3(BJ)": 10.4, "r²SCAN-D4": 10.2, "LC-ωPBE-D3(BJ)": 10.3, "CCSD(T)": 10.9}], "agreement": {"margin": 0.5, "all methods": {"on_each_member's_sign": {"agree": 2, "disagree": 0}, "on_each_pair's_order": {"agree": 1, "disagree": 0}}, "PBE0-D3(BJ) against ωB97M-V": {"on_each_member's_sign": {"agree": 2, "disagree": 0}, "on_each_pair's_order": {"agree": 1, "disagree": 0}, "mean_difference": 0.6, "mean_absolute_difference_as_percent_of_the_mean_size": 7.3, "mean_absolute_difference_in_changes_between_members_as_percent_of_their_mean_size": 14.8}, "r²SCAN-D4 against ωB97M-V": {"on_each_member's_sign": {"agree": 2, "disagree": 0}, "on_each_pair's_order": {"agree": 1, "disagree": 0}, "mean_difference": 0.4, "mean_absolute_difference_as_percent_of_the_mean_size": 4.8, "mean_absolute_difference_in_changes_between_members_as_percent_of_their_mean_size": 14.8}, "LC-ωPBE-D3(BJ) against ωB97M-V": {"on_each_member's_sign": {"agree": 2, "disagree": 0}, "on_each_pair's_order": {"agree": 1, "disagree": 0}, "mean_difference": 0.65, "mean_absolute_difference_as_percent_of_the_mean_size": 7.9, "mean_absolute_difference_in_changes_between_members_as_percent_of_their_mean_size": 3.7}, "CCSD(T) against ωB97M-V": {"on_each_member's_sign": {"agree": 2, "disagree": 0}, "on_each_pair's_order": {"agree": 1, "disagree": 0}, "mean_difference": 1.1, "mean_absolute_difference_as_percent_of_the_mean_size": 13.3, "mean_absolute_difference_in_changes_between_members_as_percent_of_their_mean_size": 14.8}}}, {"quantity": "the product's shortest bond from the centre to that ligand, in Å", "methods_and_checks": ["B3LYP-D4 in C-PCM water, with no outer waters. Each species' form was chosen by ωB97M-V, allowing for outer waters, and so needn't be its lowest without them, or in another method."], "members": [{"member": "B", "note": "In [B(C₆H₄O₂)(OH)₂]⁻.", "B3LYP-D4": 1.516}, {"member": "Sb", "note": "In [Sb(C₆H₄O₂)(OH)₂]⁻.", "B3LYP-D4": 2.083}]}]}